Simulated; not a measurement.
{"series": "ZnS with 16 X on cation sites, in a cell of 48 formula units, stress-free", "what_changes": "the element X", "about": "These values are gathered from the members' own records, and the series may have further members that aren't given here. A pair of members is compared in the methods that have both. The methods disagree on it if two put it in opposite orders, each by more than any stated margin, and it's otherwise too close to tell if one is within that margin. Signs are counted likewise. A percentage is null where the mean size is within the margin. Agreement between methods doesn't show that they're right.", "quantities": [{"quantity": "the rock salt phase's energy over the wurtzite phase's, in meV per formula unit", "methods_and_checks": ["DFT, from structures that the learned potential PET-MAD proposed. Each semilocal functional has its own relaxations, and any other method is a single point on those of r²SCAN+rVV10. Rock salt's cations are always quasi-random. The nearest checks against measurements follow, for r²SCAN+rVV10. The dopant's share past which rock salt is lower than wurtzite, against where it first appears in films: 33% off on 4 values (mark 25%). This missed our marks. It's 49% against 35 to 40% in AlScN, 37% against 58% in ZnMgO, and 19% against 30% in AlCrN."], "members": [{"member": "Mg", "r²SCAN+rVV10": 333.0, "r²SCAN": 392.7, "PBEsol": 310.9, "LDA": 308.7, "HSE06": 408.5}, {"member": "Ca", "note": "Its own record lists a doubt. In r²SCAN, the rock salt phase distorted past our own limit of 0.40 Å rms.", "r²SCAN+rVV10": 138.3, "PBEsol": 145.1, "LDA": 134.1, "HSE06": 198.9}, {"member": "Cd", "note": "No value, as the rock salt phase distorted past our own limit of 0.40 Å rms."}], "agreement": {"margin": 2.0, "all methods": {"on_each_member's_sign": {"agree": 2, "disagree": 0}, "on_each_pair's_order": {"agree": 1, "disagree": 0}}, "PBEsol against r²SCAN+rVV10": {"on_each_member's_sign": {"agree": 2, "disagree": 0}, "on_each_pair's_order": {"agree": 1, "disagree": 0}, "mean_difference": -7.65, "mean_absolute_difference_as_percent_of_the_mean_size": 6.1, "mean_absolute_difference_in_changes_between_members_as_percent_of_their_mean_size": 14.8}, "LDA against r²SCAN+rVV10": {"on_each_member's_sign": {"agree": 2, "disagree": 0}, "on_each_pair's_order": {"agree": 1, "disagree": 0}, "mean_difference": -14.3, "mean_absolute_difference_as_percent_of_the_mean_size": 6.0, "mean_absolute_difference_in_changes_between_members_as_percent_of_their_mean_size": 10.3}, "HSE06 against r²SCAN+rVV10": {"on_each_member's_sign": {"agree": 2, "disagree": 0}, "on_each_pair's_order": {"agree": 1, "disagree": 0}, "mean_difference": 68.0, "mean_absolute_difference_as_percent_of_the_mean_size": 28.9, "mean_absolute_difference_in_changes_between_members_as_percent_of_their_mean_size": 7.7}}}, {"quantity": "the wurtzite phase's gap, in eV", "methods_and_checks": ["DFT, from structures that the learned potential PET-MAD proposed. Each semilocal functional has its own relaxations, and any other method is a single point on those of r²SCAN+rVV10. The gap counts a defect's level. The nearest checks against measurements follow. The HSE06 gap, against AlScN, AlBN, AlYN and ZnMgO films: 12% off on 13 values (mark 10%); the changes are 39% off; 7 of 8 go the right way. This missed our marks."], "members": [{"member": "Mg", "r²SCAN+rVV10": 3.14, "r²SCAN": 3.15, "PBEsol": 2.48, "LDA": 2.51, "HSE06": 3.8}, {"member": "Ca", "r²SCAN+rVV10": 2.68, "r²SCAN": 2.77, "PBEsol": 2.17, "LDA": 2.11, "HSE06": 3.35}, {"member": "Cd", "r²SCAN+rVV10": 2.24, "r²SCAN": 2.25, "PBEsol": 1.67, "LDA": 1.66, "HSE06": 2.91}], "agreement": {"margin": 0.03, "all methods": {"on_each_member's_sign": {"agree": 3, "disagree": 0}, "on_each_pair's_order": {"agree": 3, "disagree": 0}}, "r²SCAN against r²SCAN+rVV10": {"on_each_member's_sign": {"agree": 3, "disagree": 0}, "on_each_pair's_order": {"agree": 3, "disagree": 0}, "mean_difference": 0.0367, "mean_absolute_difference_as_percent_of_the_mean_size": 1.4, "mean_absolute_difference_in_changes_between_members_as_percent_of_their_mean_size": 8.9}, "PBEsol against r²SCAN+rVV10": {"on_each_member's_sign": {"agree": 3, "disagree": 0}, "on_each_pair's_order": {"agree": 3, "disagree": 0}, "mean_difference": -0.58, "mean_absolute_difference_as_percent_of_the_mean_size": 21.6, "mean_absolute_difference_in_changes_between_members_as_percent_of_their_mean_size": 16.7}, "LDA against r²SCAN+rVV10": {"on_each_member's_sign": {"agree": 3, "disagree": 0}, "on_each_pair's_order": {"agree": 3, "disagree": 0}, "mean_difference": -0.593, "mean_absolute_difference_as_percent_of_the_mean_size": 22.1, "mean_absolute_difference_in_changes_between_members_as_percent_of_their_mean_size": 6.7}, "HSE06 against r²SCAN+rVV10": {"on_each_member's_sign": {"agree": 3, "disagree": 0}, "on_each_pair's_order": {"agree": 3, "disagree": 0}, "mean_difference": 0.667, "mean_absolute_difference_as_percent_of_the_mean_size": 24.8, "mean_absolute_difference_in_changes_between_members_as_percent_of_their_mean_size": 1.1}}}, {"quantity": "the barrier to uniform reversal by the layered hexagonal structure, in meV per formula unit", "methods_and_checks": ["DFT, from structures that the learned potential PET-MAD proposed. Each semilocal functional has its own relaxations, and any other method is a single point on those of r²SCAN+rVV10. A barrier is its top over the starting state, so it leaves out the larger climb from any lower structure on the way. Barriers have no measured values. The nearest checks against measurements follow, for r²SCAN+rVV10. The steepest slope of a uniform reversal's energy against its polarisation, in stress-free cells, against alloy films' coercive fields: 4.0 times as large on 9 values (mark 50%). This missed our marks. In clamped AlScN it's 6 times. Films switch by nuclei and moving walls. That slope's relative changes, against those of coercive fields: the changes are 39% off; 12 of 14 go the right way. This met our marks."], "members": [{"member": "Mg", "r²SCAN+rVV10": 253.4, "r²SCAN": 259.8, "PBEsol": 235.3, "LDA": 247.6, "HSE06": 251.0}, {"member": "Ca", "r²SCAN+rVV10": 151.2, "r²SCAN": 154.2, "PBEsol": 143.2, "LDA": 149.9, "HSE06": 143.4}, {"member": "Cd", "r²SCAN+rVV10": 288.9, "r²SCAN": 291.9, "PBEsol": 286.8, "LDA": 303.0, "HSE06": 290.4}], "agreement": {"margin": 2.0, "all methods": {"on_each_member's_sign": {"agree": 3, "disagree": 0}, "on_each_pair's_order": {"agree": 3, "disagree": 0}}, "r²SCAN against r²SCAN+rVV10": {"on_each_member's_sign": {"agree": 3, "disagree": 0}, "on_each_pair's_order": {"agree": 3, "disagree": 0}, "mean_difference": 4.13, "mean_absolute_difference_as_percent_of_the_mean_size": 1.8, "mean_absolute_difference_in_changes_between_members_as_percent_of_their_mean_size": 2.5}, "PBEsol against r²SCAN+rVV10": {"on_each_member's_sign": {"agree": 3, "disagree": 0}, "on_each_pair's_order": {"agree": 3, "disagree": 0}, "mean_difference": -9.4, "mean_absolute_difference_as_percent_of_the_mean_size": 4.1, "mean_absolute_difference_in_changes_between_members_as_percent_of_their_mean_size": 11.6}, "LDA against r²SCAN+rVV10": {"on_each_member's_sign": {"agree": 3, "disagree": 0}, "on_each_pair's_order": {"agree": 3, "disagree": 0}, "mean_difference": 2.33, "mean_absolute_difference_as_percent_of_the_mean_size": 3.1, "mean_absolute_difference_in_changes_between_members_as_percent_of_their_mean_size": 14.5}, "HSE06 against r²SCAN+rVV10": {"on_each_member's_sign": {"agree": 3, "disagree": 0}, "on_each_pair's_order": {"agree": 3, "disagree": 0}, "mean_difference": -2.9, "mean_absolute_difference_as_percent_of_the_mean_size": 1.7, "mean_absolute_difference_in_changes_between_members_as_percent_of_their_mean_size": 6.8}}}, {"quantity": "the barrier on the lowest free path found, in meV per formula unit", "methods_and_checks": ["DFT, from structures that the learned potential PET-MAD proposed. Each semilocal functional has its own relaxations, and any other method is a single point on those of r²SCAN+rVV10. A barrier is its top over the starting state, so it leaves out the larger climb from any lower structure on the way. On a free path the rows of atoms needn't reverse in step, so its barrier depends on the cell's size. The main method is r²SCAN+rVV10. The other methods have only the saddle that is highest in the main one. Barriers have no measured values. The nearest checks against measurements follow, for r²SCAN+rVV10. The steepest slope of a uniform reversal's energy against its polarisation, in stress-free cells, against alloy films' coercive fields: 4.0 times as large on 9 values (mark 50%). This missed our marks. In clamped AlScN it's 6 times. Films switch by nuclei and moving walls. That slope's relative changes, against those of coercive fields: the changes are 39% off; 12 of 14 go the right way. This met our marks."], "members": [{"member": "Mg", "r²SCAN+rVV10": 73.8, "r²SCAN": 68.1, "PBEsol": 67.5, "LDA": 74.7, "HSE06": 62.9}, {"member": "Ca", "note": "Its own record lists a doubt. In LDA no saddle was found near the free path's top, so it has no value there.", "r²SCAN+rVV10": 33.0, "r²SCAN": 32.6, "PBEsol": 29.9, "HSE06": 31.1}, {"member": "Cd", "r²SCAN+rVV10": 81.1, "r²SCAN": 73.8, "PBEsol": 73.7, "LDA": 83.1, "HSE06": 67.3}], "agreement": {"margin": 2.0, "all methods": {"on_each_member's_sign": {"agree": 3, "disagree": 0}, "on_each_pair's_order": {"agree": 3, "disagree": 0}}, "r²SCAN against r²SCAN+rVV10": {"on_each_member's_sign": {"agree": 3, "disagree": 0}, "on_each_pair's_order": {"agree": 3, "disagree": 0}, "mean_difference": -4.47, "mean_absolute_difference_as_percent_of_the_mean_size": 7.1, "mean_absolute_difference_in_changes_between_members_as_percent_of_their_mean_size": 14.3}, "PBEsol against r²SCAN+rVV10": {"on_each_member's_sign": {"agree": 3, "disagree": 0}, "on_each_pair's_order": {"agree": 3, "disagree": 0}, "mean_difference": -5.6, "mean_absolute_difference_as_percent_of_the_mean_size": 8.9, "mean_absolute_difference_in_changes_between_members_as_percent_of_their_mean_size": 8.9}, "HSE06 against r²SCAN+rVV10": {"on_each_member's_sign": {"agree": 3, "disagree": 0}, "on_each_pair's_order": {"agree": 3, "disagree": 0}, "mean_difference": -8.87, "mean_absolute_difference_as_percent_of_the_mean_size": 14.2, "mean_absolute_difference_in_changes_between_members_as_percent_of_their_mean_size": 24.7}, "LDA against r²SCAN+rVV10": {"on_each_member's_sign": {"agree": 2, "disagree": 0}, "on_each_pair's_order": {"agree": 1, "disagree": 0}, "mean_difference": 1.45, "mean_absolute_difference_as_percent_of_the_mean_size": 1.9, "mean_absolute_difference_in_changes_between_members_as_percent_of_their_mean_size": 15.1}}}, {"quantity": "the polarisation that reverses by the layered hexagonal structure, in μC/cm²", "methods_and_checks": ["DFT, from structures that the learned potential PET-MAD proposed. Each semilocal functional has its own relaxations, and any other method is a single point on those of r²SCAN+rVV10. The nearest checks against measurements follow, for r²SCAN+rVV10. The polarisation, against the remanent one of AlScN, AlBN, AlYN, AlGdN, GaScN and ZnMgO films: 7% off on 15 values (mark 10%); the changes are 37% off; 6 of 6 go the right way. This met our marks."], "members": [{"member": "Mg", "r²SCAN+rVV10": 61.1, "r²SCAN": 60.6, "PBEsol": 61.2, "LDA": 62.7}, {"member": "Ca", "r²SCAN+rVV10": 50.0, "r²SCAN": 49.3, "PBEsol": 50.7, "LDA": 53.3}, {"member": "Cd", "r²SCAN+rVV10": 60.2, "r²SCAN": 59.6, "PBEsol": 60.5, "LDA": 62.2}], "agreement": {"margin": 0.3, "all methods": {"on_each_member's_sign": {"agree": 3, "disagree": 0}, "on_each_pair's_order": {"agree": 3, "disagree": 0}}, "r²SCAN against r²SCAN+rVV10": {"on_each_member's_sign": {"agree": 3, "disagree": 0}, "on_each_pair's_order": {"agree": 3, "disagree": 0}, "mean_difference": -0.6, "mean_absolute_difference_as_percent_of_the_mean_size": 1.1, "mean_absolute_difference_in_changes_between_members_as_percent_of_their_mean_size": 1.8}, "PBEsol against r²SCAN+rVV10": {"on_each_member's_sign": {"agree": 3, "disagree": 0}, "on_each_pair's_order": {"agree": 3, "disagree": 0}, "mean_difference": 0.367, "mean_absolute_difference_as_percent_of_the_mean_size": 0.6, "mean_absolute_difference_in_changes_between_members_as_percent_of_their_mean_size": 5.4}, "LDA against r²SCAN+rVV10": {"on_each_member's_sign": {"agree": 3, "disagree": 0}, "on_each_pair's_order": {"agree": 3, "disagree": 0}, "mean_difference": 2.3, "mean_absolute_difference_as_percent_of_the_mean_size": 4.0, "mean_absolute_difference_in_changes_between_members_as_percent_of_their_mean_size": 15.3}}}]}